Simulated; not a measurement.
{"formula": "Ag3CrS4", "space_group": "I-42m", "property": "band gap", "method": {"name": "HSE06, without phonons or spin–orbit coupling", "program": "dft", "known_error": "In our tests HSE06 and r²SCAN disagreed on which magnets are half-metals, as on Co₂MnSi and Co₂FeSi, and we have no test of one spin's gap against measurement."}, "notes": ["HSE06 exaggerates a metal's splitting of the spins, and can make a half-metal of one that really has no such gap, or no moments.", "The calculation keeps the crystal's symmetry, so it could miss a gap that needs orbitals or charges to order, or atoms to pair.", "The remaining notes are on the crystal's structure and ground state.", "Without a U, r²SCAN can turn an insulating sulfide or selenide with moments into a metal, as r²SCAN did GaV₄S₈ in our tests, though most such metals had no gap in HSE06 either.", "r²SCAN can give a metal moments that are too large, or that the real one lacks, and can choose the wrong order."], "values": {"band_gap_eV": 0.0, "gap_of_one_spin_eV": 2.65}, "structure": {"cell": {"a": 5.647, "c": 10.927}, "sites": [["Ag", "2a", 0, 0, 0], ["Ag", "4d", 0, 0.5, 0.25], ["Cr", "2b", 0, 0, 0.5], ["S", "8i", 0.2219, 0.2219, 0.3883]], "relaxed_in": "r²SCAN", "starting_structure": "a calculated one from the Alexandria database"}, "ground_state": {"method": "r²SCAN", "program": "dft", "energy_above_hull_meV_per_atom": 120, "band_gap_eV": 0.0, "magnetic_order": "ferromagnetic"}, "notes_on_the_results": {"notes": ["It is a half-metal in HSE06: the minority spin has a gap of 2.65 eV, with the Fermi level about 0.2 eV above the gap's lower edge.", "In r²SCAN it is a half-metal too."]}, "run_times": {"this_property": ["HSE06 single point with band energies, 2 runs (8 atoms, 5×5×5 k-mesh, bands at 11 k-points, spin-polarised): 70 to 71 s each on 16 vCPUs (AMD EPYC).", "PBEsol+U single point, 4 runs (8 atoms, 16 k-points, spin-polarised): 6 to 9 s each on 4 vCPUs (AMD EPYC), summing to 30 s.", "PBEsol+U search for the lowest filling of the orbitals (8 atoms, 16 k-points, spin-polarised, light settings): 22 s on 4 vCPUs (AMD EPYC).", "Together these used 41 vCPU-minutes."]}}